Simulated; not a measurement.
{"formula": "FeCo6Al5", "space_group": "Cmmm", "property": "vacancy", "of": {"defect": "Co vacancy", "site": ["Co", "8n", 0, 0.1655, 0.2492], "charge": 0}, "method": {"name": "r²SCAN supercell, relaxed in a fixed cell", "program": "dft", "known_error": "In 25 pure metals the vacancy's energy was 0.3 eV from the measured one on average and up to 1.1 eV off; no alloy or metallic compound was checked, and of magnetic compounds only two oxides, whose O vacancies were 0.3 and 0.9 eV too high."}, "notes": ["It is in an antiferromagnetic supercell of 72 atoms that repeats every 8.6 Å.", "In the compound the chemical potential of Co is at most its element's, and wherever it is lower, the vacancy costs less by as much.", "An element's sites are numbered in the order in which the structure lists them.", "The remaining notes are on the crystal's structure and ground state.", "r²SCAN puts the magnetic metals Cr, Fe and Co too low in energy beside many of their compounds, so one that has been made can seem unstable, most of all where that element is among its competing phases.", "r²SCAN can give a metal moments that are too large, or that the real one lacks, and can choose the wrong order."], "structure": {"cell": {"a": 4.038, "b": 12.133, "c": 5.589}, "sites": [["Fe", "2a", 0, 0, 0], ["Co", "4l", 0, 0.5, 0.2484], ["Co", "8n", 0, 0.1655, 0.2492], ["Al", "2d", 0, 0, 0.5], ["Al", "4i", 0, 0.3335, 0], ["Al", "4j", 0, 0.3322, 0.5]], "relaxed_in": "r²SCAN", "starting_structure": "a calculated one from the Alexandria database"}, "values": {"formation_energy_with_its_atom_put_in_its_element_eV": 1.52, "the_same_with_no_atom_moved_eV": 1.63, "element_as": "ferromagnetic fcc Co (space group Fm-3m, lower in r²SCAN than its usual form)", "change_of_net_moment_muB": 1.1}, "ground_state": {"method": "r²SCAN", "program": "dft", "energy_above_hull_meV_per_atom": 31, "magnetic_order": "antiferromagnetic"}, "notes_on_the_results": {"notes": ["Of the sites that DFT relaxed, the cheapest is Co2.", "Relaxing moves the nearest atoms: 1 Fe by 0.06 Å inwards; 7 Al by 0.05 Å inwards on average; 6 Co by 0.03 Å outwards on average.", "A learned potential (PET-OMat) gave DFT its first guesses, and found no other low minimum by pushing the atoms around this vacancy. Also relaxed: Co1, 0.02 eV higher (its largest move is Al's 0.08 Å)."]}, "run_times": {"this_property": ["The learned potential PET-OMat, relaxations of a supercell with a vacancy (71 atoms, 2 defect positions): 28 s on 16 vCPUs (AMD EPYC).", "r²SCAN relaxation in a fixed cell, 2 runs (71 atoms, 32 k-points, spin-polarised, 4 steps): 1.8 to 2.3 min each on 16 vCPUs.", "r²SCAN relaxation in a fixed cell (72 atoms, 32 k-points, spin-polarised, 4 steps): 8 s on one H100 GPU.", "r²SCAN single point, 4 runs (spin-polarised): from 32 s (24 atoms, 96 k-points) to 8.2 min (71 atoms, 32 k-points) on 4 vCPUs, summing to 19 min.", "r²SCAN single point (71 atoms, 192 k-points, spin-polarised): 15 s on one H100 GPU.", "r²SCAN single point (71 atoms, 192 k-points, spin-polarised): 3.6 min on 16 vCPUs (Intel Xeon 6975P-C).", "Together these used 3.4 vCPU-hours and 23 s of an H100.", "Its runs, timed or not, include those on the perfect crystal, but not any shared ones behind its element's energy."]}}